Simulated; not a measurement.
{"formula": "SiC", "space_group": "P3m1", "property": "band gap under pressure", "method": {"name": "r²SCAN, from cells of slightly less and more volume with the shape and atoms relaxed, at 0 K", "program": "our DFT code", "known_error": "In our tests of r²SCAN on nine mostly stiff crystals without moments, the gap's dE/d ln V was on average 1.0 eV from the measured one and its dE/dP 7 meV per GPa, though a soft crystal's error per GPa can be many times that."}, "notes": ["The remaining notes are on the crystal's structure and ground state.", "The gap in r²SCAN is typically 20 to 30% too narrow, by our tests."], "caution": "Some of these results are doubtful; see the notes after them.", "values": {"gap_slope_with_pressure_meV_per_GPa": -0.6, "gap_slope_with_log_volume_eV": 0.14, "least_direct_gap_slope_with_log_volume_eV": -0.08, "hydrostatic_bulk_modulus_GPa": 228}, "measured": ["Measured on SiC (phase not stated): bulk modulus 224 GPa.", "Measured on SiC (β (cubic), F-43m): bulk modulus 224 GPa.", "Measured on SiC (zinc-blende (B3, 3C), F-43m): bulk modulus 228 GPa (powder, 300 K, in situ synchrotron XRD).", "Measured on SiC (3C, F-43m): pressure slope of the gap -4 meV/GPa (indirect gap, initial slope at zero pressure, corrected for TO(X) phonon shift, optical absorption).", "Measured on SiC (3C, F-43m): pressure slope of the gap -3.4 meV/GPa (reanalysed experimental data, absorption edge)."], "structure": {"cell": {"a": 3.079, "c": 35.243}, "sites": [["Si", "1a", 0, 0, 0], ["Si", "1a", 0, 0, 0.143], ["Si", "1a", 0, 0, 0.3572], ["Si", "1a", 0, 0, 0.5714], ["Si", "1a", 0, 0, 0.7143], ["Si", "1b", "1/3", "2/3", 0.0715], ["Si", "1b", "1/3", "2/3", 0.2857], ["Si", "1b", "1/3", "2/3", 0.4286], ["Si", "1b", "1/3", "2/3", 0.6429], ["Si", "1b", "1/3", "2/3", 0.8572], ["Si", "1c", "2/3", "1/3", 0.2143], ["Si", "1c", "2/3", "1/3", 0.5], ["Si", "1c", "2/3", "1/3", 0.7857], ["Si", "1c", "2/3", "1/3", 0.9286], ["C", "1a", 0, 0, 0.0536], ["C", "1a", 0, 0, 0.1965], ["C", "1a", 0, 0, 0.4109], ["C", "1a", 0, 0, 0.6249], ["C", "1a", 0, 0, 0.7679], ["C", "1b", "1/3", "2/3", 0.1252], ["C", "1b", "1/3", "2/3", 0.3392], ["C", "1b", "1/3", "2/3", 0.4822], ["C", "1b", "1/3", "2/3", 0.6966], ["C", "1b", "1/3", "2/3", 0.9109], ["C", "1c", "2/3", "1/3", 0.2679], ["C", "1c", "2/3", "1/3", 0.5536], ["C", "1c", "2/3", "1/3", 0.8392], ["C", "1c", "2/3", "1/3", 0.9822]], "relaxed_in": "r²SCAN", "starting_structure": "a measured one from the Crystallography Open Database"}, "ground_state": {"method": "r²SCAN", "program": "our DFT code", "energy_above_hull_meV_per_atom": 0, "band_gap_eV": 2.17, "magnetic_order": "none"}, "notes_on_the_results": {"notes": ["With 2% less and more volume (steps of 0.02 in ln V), and the shape and atoms relaxed, the pressure changes by +4.73 and −4.38 GPa, which is a bulk modulus of 228 GPa. Each 1% of volume changes a by 0.33% and c by 0.33%.", "The r²SCAN gap changes by −3 meV when squeezed and by +3 meV when stretched, so dE/d ln V is 0.14 eV and dE/dP is −0.6 meV per GPa.", "The least direct gap changes by +1 meV when squeezed and by −2 meV when stretched, so its dE/d ln V is −0.08 eV and its dE/dP is 0.3 meV per GPa.", "A slope of under 1 eV in the volume is within the method's error, so even its sign is unsure.", "The remaining notes are on the crystal's structure and ground state.", "Another structure of this formula is level with the crystal within the error of its estimate. The estimate rests on a stored DFT result in VASP's r²SCAN, shifted by a fit to the scale of our DFT code's r²SCAN. Only the shift depends on a structure that a learned potential relaxed."]}, "run_times": {"this_property": ["Our DFT code, r²SCAN relaxation in a fixed cell, 5 runs (28 atoms, 144 k-points): from 9 s (2 steps) to 15 s (4 steps) on 16 vCPUs (AMD EPYC), summing to 61 s.", "Our DFT code, r²SCAN single point with band energies, 3 runs (28 atoms, 64 k-points, bands at 23 k-points): 7 to 11 s each on 16 vCPUs (AMD EPYC), summing to 26 s.", "Together these used 23 vCPU-minutes."]}}